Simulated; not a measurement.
{"formula": "ZnHfN2", "space_group": "I-42d", "property": "Seebeck coefficient against doping and temperature", "of": {"carriers": "holes"}, "method": {"name": "Boltzmann equation at a constant relaxation time, on r²SCAN's bands with spin–orbit coupling", "program": "The DFT code and BoltzTraP2 26.3.1", "known_error": "In our only tests with gaps over 1 eV in r²SCAN, on three oxides and TiCoSb, whose gaps reach 2.2 eV, it fell short of all 14 measured coefficients, typically by a third."}, "notes": ["BoltzTraP2 interpolated the bands from 197 k-points that symmetry leaves distinct, and misses further points near the edges by about 1 meV.", "Each mass is that of one parabolic band with as many holes and the same conductivity or Seebeck coefficient.", "The values without an axis are for grains of all orientations side by side.", "While one sign of carrier conducts, the coefficient depends on how the relaxation time changes with energy, and not on its length. The second set of values has scattering in proportion to the density of states, which in doped crystals missed measurements by more, nearly always falling short, and sometimes had the wrong sign.", "Doping only moves the Fermi level in the static crystal's bands, which is crude at 10²¹ per cm³. Phonon drag and polarons are left out, and whether the crystal can be so doped or so heated isn't calculated.", "The remaining notes are on the crystal's structure and ground state.", "The gap in r²SCAN is typically 20 to 30% too narrow, by our tests."], "caution": "Some of these results are doubtful; see the notes after them.", "values": {"net_doping_per_cm3": [1e+18, 1e+19, 1e+20, 1e+21], "seebeck_coefficient_microvolt_per_K": {"300 K": [712, 514, 323, 153], "600 K": [803, 605, 407, 213], "900 K": [843, 645, 446, 250]}, "seebeck_coefficient_with_scattering_by_density_of_states_microvolt_per_K": {"300 K": [589, 392, 208, 84], "600 K": [722, 523, 328, 149], "900 K": [786, 588, 390, 200]}, "seebeck_coefficient_by_axis_microvolt_per_K": {"a": {"300 K": [713, 515, 324, 155], "600 K": [808, 610, 412, 219], "900 K": [852, 653, 455, 259]}, "c": {"300 K": [711, 513, 320, 148], "600 K": [793, 594, 397, 201], "900 K": [825, 627, 428, 230]}}, "conductivity_over_relaxation_time_1e18_per_ohm_m_s": {"300 K": [0.016, 0.16, 1.5, 15], "600 K": [0.012, 0.12, 1.2, 12], "900 K": [0.0096, 0.096, 0.95, 9.1]}, "conductivity_over_relaxation_time_by_axis_1e18_per_ohm_m_s": {"a": {"300 K": [0.015, 0.15, 1.5, 14], "600 K": [0.012, 0.12, 1.2, 11], "900 K": [0.0098, 0.097, 0.97, 9.3]}, "c": {"300 K": [0.017, 0.17, 1.7, 16], "600 K": [0.013, 0.13, 1.3, 12], "900 K": [0.0093, 0.093, 0.92, 8.6]}}, "fermi_level_below_the_valence_band_top_eV": {"300 K": [-0.13, -0.07, -0.01, 0.07], "600 K": [-0.35, -0.23, -0.11, 0.02], "900 K": [-0.59, -0.41, -0.23, -0.04]}, "conductivity_mass_in_electron_masses": {"300 K": [1.8, 1.8, 1.8, 1.9], "600 K": [2.3, 2.3, 2.3, 2.4], "900 K": [2.9, 2.9, 3.0, 3.1]}, "seebeck_mass_in_electron_masses": {"300 K": [5.4, 5.5, 5.7, 6.3], "600 K": [5.5, 5.5, 5.5, 5.4], "900 K": [5.0, 5.0, 5.0, 4.9]}, "highest_power_factor_over_relaxation_time_1e10_W_per_m_K2_s": {"300 K": 34, "600 K": 53, "900 K": 56}, "doping_at_that_power_factor_per_cm3": {"300 K": 1e+21, "600 K": 1e+21, "900 K": 1e+21}, "seebeck_coefficient_at_that_power_factor_microvolt_per_K": {"300 K": 153, "600 K": 213, "900 K": 250}, "gap_of_these_bands_eV": 2.51}, "structure": {"cell": {"a": 4.701, "c": 9.727}, "sites": [["Zn", "4a", 0, 0, 0], ["Hf", "4b", 0, 0, 0.5], ["N", "8d", 0.2535, 0.25, 0.125]], "relaxed_in": "r²SCAN", "starting_structure": "a calculated one from the Alexandria database"}, "ground_state": {"method": "r²SCAN", "program": "dft", "energy_above_hull_meV_per_atom": 86, "magnetic_order": "none"}, "notes_on_the_results": {"notes": ["The bands have a gap of 2.51 eV, against a gap of 2.55 eV without spin–orbit coupling.", "Within 0.3 eV of their top, the valence bands have maxima at a point near k = (0.42, 0, 0.01) (4 valleys, in one spin–orbit branch), at a point near k = (0.36, 0.36, 0) (4 valleys, 0.04 eV lower), at a point near k = (0.36, 0, 1) (4 valleys, in one spin–orbit branch, 0.06 eV lower), at a point near k = (0.38, 0, 0) (4 valleys, in one spin–orbit branch, 0.09 eV lower) and further off at other points. Here k is in the reciprocal axes of the conventional cell. Valleys with a barrier of under 15 meV between them count as one. Where the coupling parts the spins, a valley that is named for a point may lie beside it.", "The highest power factor is sought among the dopings of 10¹⁷ to 10²¹ per cm³ that give the coefficient the carriers' own sign, and leave the Fermi level within 0.5 eV of the gap. At 300, 600 and 900 K it is still rising at one of those limits.", "The remaining notes are on the crystal's structure and ground state.", "The crystal lies 86 meV per atom above another structure of this formula, one from the Materials Project in space group P3m1."]}, "run_times": {"this_property": ["r²SCAN+SOC single point with band energies, 2 runs (8 atoms, 75 k-points): 14 s (bands at 48 k-points) and 31 s (bands at 169 k-points) on 16 vCPUs (Intel Xeon).", "r²SCAN+SOC single point with band energies (8 atoms, 75 k-points, bands at 20 k-points): 21 s on 4 vCPUs (Intel Xeon).", "BoltzTraP2, band interpolation and Boltzmann transport (8 atoms, 14 bands, 197 irreducible k-points): 14 s on 4 vCPUs (AMD EPYC).", "BoltzTraP2, band interpolation and search for valleys (8 atoms, 14 bands, 197 irreducible k-points): 4 s on 4 vCPUs (AMD EPYC).", "Together these used 15 vCPU-minutes."]}}